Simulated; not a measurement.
{"formula": "ScCoPtSn", "space_group": "F-43m", "property": "plasma frequency and Fermi velocity", "method": {"name": "r²SCAN", "program": "The DFT code and BoltzTraP2 26.3.1", "known_error": "In our tests on 28 metals, its plasma frequencies missed the measured ones by 13% in the median and were mostly too high, most of all in the magnets Fe and FeSn, at 1.7 and 2.6 times the measured."}, "notes": ["BoltzTraP2 interpolated the bands from 120 irreducible k-points. The sums over the Fermi surface are at 300 K, without spin–orbit coupling. The plasma frequency is Drude's, unscreened. All electrons are taken to have one mean free path λ, which isn't calculated. Correlations that make electrons heavier are left out.", "These are the figures of the magnetic order that is given, and can change much with that order.", "The remaining notes are on the crystal's structure and ground state.", "r²SCAN puts the magnetic metals Cr, Fe and Co too low in energy beside many of their compounds, so one that has been made can seem unstable, most of all where that element is among its competing phases.", "r²SCAN can give a metal moments that are too large, or that the real one lacks, and can choose the wrong order."], "values": {"plasma_frequency_eV": 3.16, "rms_fermi_velocity_1e5_m_per_s": 5.38, "resistivity_times_mean_free_path_1e-16_ohm_m2": 27.9, "spin_polarisation_of_current_percent": 83}, "structure": {"cell": {"a": 6.434}, "sites": [["Sc", "4a", 0, 0, 0], ["Co", "4c", 0.25, 0.25, 0.25], ["Pt", "4d", 0.75, 0.75, 0.75], ["Sn", "4b", 0.5, 0.5, 0.5]], "relaxed_in": "r²SCAN", "starting_structure": "a calculated one from the Open Quantum Materials Database"}, "ground_state": {"method": "r²SCAN", "program": "dft", "energy_above_hull_meV_per_atom": 127, "magnetic_order": "ferromagnetic"}, "notes_on_the_results": {"notes": ["The mean plasma frequency is 3.02 eV for the majority spin and 0.93 eV for the minority spin, which add in squares. In these sums the two spins have 0.16 and 0.06 states per eV and atom, with root-mean-square velocities of 6.03 and 3.02 × 10⁵ m/s. With one relaxation time, the current's spin polarisation is 83%, in favour of the majority spin."]}, "run_times": {"this_property": ["r²SCAN single point with band energies, 2 runs (4 atoms, 3,456 k-points, spin-polarised): 24 s (bands at 47 k-points) and 30 s (bands at 120 k-points) on 4 vCPUs (Intel Xeon).", "r²SCAN single point with band energies (4 atoms, 3,456 k-points, bands at 320 k-points, spin-polarised): 14 s on 16 vCPUs (Intel Xeon).", "BoltzTraP2, band interpolation and Boltzmann transport, 2 runs (4 atoms, 8 bands): 15 s (120 irreducible k-points) and 16 s (47 irreducible k-points) on 4 vCPUs (Intel Xeon).", "Together these used 9.4 vCPU-minutes."]}}